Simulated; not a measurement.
{"formula": "Ni2IrCu2Zn2", "space_group": "C2/m", "property": "Bader charges", "method": {"name": "r²SCAN, with Bader's analysis of the density", "program": "our DFT code", "known_error": "In our tests on over 100 crystals, our DFT code's and VASP's mean charges of an element differed by 0.01 e in the median, and by about 0.3 e at most, in perchlorates, where our DFT code's match a calculation with all the electrons."}, "notes": ["A Bader charge is not an oxidation state: in a salt it's usually smaller, and in an alloy it also counts how the atoms share the space.", "Our own script averages the atoms' charges, and gives any maximum of the density on a bond between two like atoms of a non-metal or metalloid to those atoms.", "Electrons between the atoms, as in an electride, count as an atom's unless the density has a maximum there.", "The values leave out spin–orbit coupling."], "structure": {"cell": {"a": 8.036, "b": 3.69, "c": 5.758, "beta": 98.16}, "sites": [["Ni", "4i", 0.2832, 0, 0.8563], ["Ir", "2a", 0, 0, 0], ["Cu", "4i", 0.1453, 0, 0.433], ["Zn", "4i", 0.425, 0, 0.2803]], "relaxed_in": "r²SCAN", "starting_structure": "a calculated one from the Alexandria database"}, "values": {"mean_charges_e": {"Ni": 0.02, "Ir": -0.72, "Cu": 0.0, "Zn": 0.34}, "mean_basin_volumes_Å3": {"Ni": 11.0, "Ir": 17.3, "Cu": 11.6, "Zn": 11.0}}, "ground_state": {"method": "r²SCAN", "program": "our DFT code", "energy_above_hull_meV_per_atom": 67, "magnetic_order": "none"}, "run_times": {"this_property": ["Our DFT code, r²SCAN single point with Bader charges (7 atoms, 1,080 k-points): 27 s on 16 vCPUs (Intel Xeon)."]}}